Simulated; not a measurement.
{"formula": "Y3AmS6", "space_group": "P2_1/m", "property": "magnetic ordering temperature, exchange couplings and magnons", "method": {"name": "r²SCAN fit to collinear orders' energies, with a classical Monte Carlo", "program": "The DFT code and UppASD 6.0.2", "known_error": "Our tests had too few crystals with such spins to give its error."}, "notes": ["These values belong to the calculated collinear order, which may well not be the real one, and another order would have others.", "The couplings are from the energies of collinear orders, with the relaxed crystal held. 12 runs were made, in cells of up to 40 atoms. The k-meshes have 40 to 90 points.", "The Curie–Weiss temperature is much rougher than an ordering temperature, and can have the wrong sign where couplings compete.", "With the same couplings, quantum spins S would have mean-field and Curie–Weiss temperatures (S + 1)/S times as large as these classical ones.", "The remaining notes are on the crystal's structure and ground state.", "Nearly all the compounds of Am from which the hull is built are copies of like elements' compounds, so a missing competing phase is likelier than usual.", "A partly filled 5f shell has several states in r²SCAN, and a calculation can end in one that is up to 0.1 eV per atom above the lowest, with another gap and another ranking of the magnetic orders. In our tests against measurement, r²SCAN bound trivalent americium too weakly, by about 0.8 eV for each Am atom, and tetravalent by 0.4. So it can make americium divalent where it really isn't.", "The ground state's moments on americium are the spins alone, without the orbital moments that spin–orbit coupling brings. In trivalent americium, the usual kind, the orbital moment cancels the spin, so americium may really have no moment.", "r²SCAN puts the filled 5f levels of americium too high and the empty ones too low, so the real gap may be much wider than r²SCAN's.", "r²SCAN can choose the wrong magnetic order, or give one to a crystal that really has none."], "caution": "Some of these results are doubtful; see the notes after them.", "values": {"curie_temperature_K": null}, "structure": {"cell": {"a": 11.097, "b": 3.98, "c": 11.282, "beta": 108.64}, "sites": [["Y", "2e", 0.0632, 0.25, 0.167], ["Y", "2e", 0.3402, 0.25, 0.9162], ["Y", "2e", 0.8205, 0.25, 0.4962], ["Am", "2e", 0.4518, 0.25, 0.3127], ["S", "2e", 0.0229, 0.25, 0.3879], ["S", "2e", 0.1027, 0.25, 0.9377], ["S", "2e", 0.3826, 0.25, 0.5398], ["S", "2e", 0.5816, 0.25, 0.9032], ["S", "2e", 0.6947, 0.25, 0.2486], ["S", "2e", 0.7598, 0.25, 0.7246]], "relaxed_in": "r²SCAN", "starting_structure": "a guess, made by putting other elements into another crystal's structure, with its cell estimated from like compounds, by learned potentials and a fit to DFT's volumes"}, "ground_state": {"method": "r²SCAN", "program": "dft", "energy_above_hull_meV_per_atom": 16, "magnetic_order": "ferromagnetic", "kind_of_order_is_decided_in_this_method": false}, "notes_on_the_results": {"notes": ["Because of the f moments of Am, none of the figures below is given as a value.", "They are fitted to E = −Σ J e·e over pairs of unit vectors, so a positive J favours parallel spins. There are 4 couplings, out to 10.4 Å, which take in those of longer bonds. Of the couplings, 1 is too small to tell from none, and taken as none. The fit has no separate term for 2 bonds within that reach, the shortest at 7.19 Å, so their couplings are either missing or taken in by others. The model lacks a coupling between spins two steps apart along a row of neighbours, at 8.0 Å, which no order in a merely doubled cell can show. The fit misses the energies by 0.34 meV per spin, where those energies span 43 meV per spin. The spins are Am 6.0 μB, by the orders' net moments. In this method it is a metal, whose couplings can reach much further than these cells show, so the fit is rougher than an insulator's. Spin–orbit coupling is left out, and the functional describes the f moments of Am badly, so what follows may be far from the truth.", "The chief couplings in meV, each with the first atom's number of such neighbours: Am–Am +6.4 (2 at 3.98 Å), +20.8 (2 at 4.48 Å), +0.6 (2 at 7.73 Å).", "All of one atom's couplings add up to: Am +55.6 meV.", "In the model this order is stable against every small turn, so no spiral, canting or other order lies lower. But the coupling that the model lacks, two steps along a row, can turn such an order into a spiral, and usually lowers the ordering temperature. So a spiral isn't ruled out for the crystal.", "In a classical Monte Carlo (UppASD) it orders at 37 K, against 215 K in mean field. In one direction its order has next to no stiffness, since its layers or chains are hardly coupled or since couplings cancel, and a lone layer or chain of such spins never quite orders. So the Monte Carlo's figure is only an estimate: the temperature at which the order spreads across the finite sample that was simulated, or across one of its layers. Whether and where the real crystal orders would depend on its anisotropy and on quantum fluctuations, which are left out. The Curie–Weiss temperature is +215 K.", "Magnons, by UppASD's linear spin-wave theory without anisotropy: their band is 29 meV wide, and some spins twist almost freely, at least in one direction, so no stiffness is given for the long waves. The higher magnons would be broadened by the electrons' spin flips.", "The remaining notes are on the crystal's structure and ground state.", "The magnetic order is undecided, since the lowest states are too close to rank with confidence."]}, "run_times": {"this_property": ["r²SCAN single point, 12 runs (spin-polarised): from 56 s (20 atoms, 90 k-points) to 8.4 min (40 atoms, 48 k-points) on 16 vCPUs (Intel Xeon), summing to 46 min.", "UppASD, classical Heisenberg Monte Carlo temperature scan with the model's ground state and spin waves (2 spins and 6 couplings per cell, supercells of some thousands of spins): 18 s on 16 vCPUs (AMD EPYC).", "Together these used 12 vCPU-hours."]}}